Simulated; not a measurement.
{"formula": "MgTiO3", "space_group": "R3c", "property": "large polarons", "method": {"name": "r²SCAN, by Fröhlich's model and Feynman's solution of it, from the band masses, the Born charges and the vibrations at Γ", "program": "dft", "known_error": "In our tests on six simple semiconductors and halides, the electrons' coupling lay within 20% of the value that follows from measurements in five (listed by Devreese, arXiv:cond-mat/0004497) and was half of it in CuCl (whose measured phonon we took from memory), and holes, edges of d or f bands and compounds of Pb, Bi or Po weren't tested."}, "notes": ["Masses are in electron masses, at the polar phonons' energy from each band edge, and α is the Fröhlich coupling. The model leaves out short-range forces, which can trap a carrier whatever its α.", "Here k is in the reciprocal vectors of the cell that is given.", "The remaining notes are on the crystal's structure and ground state.", "In a wide-gap oxide of Ti, V, Nb, Ta, Mo or W, the gap in r²SCAN is typically 0 to 15% below the measured edge of absorption, by our tests."], "caution": "The crystal's structure or ground state is in some doubt; see the notes after the results.", "values": {"electron_frohlich_coupling": 3.67, "electron_polaron_binding_meV": 349, "electron_polaron_mass_m_e": 9.7, "hole_frohlich_coupling": 3.29, "hole_polaron_binding_meV": 311, "hole_polaron_mass_m_e": 5.8, "mean_longitudinal_polar_phonon_meV": 90}, "structure": {"cell": {"a": 5.069, "c": 13.743}, "sites": [["Mg", "6a", 0, 0, 0], ["Ti", "6a", 0, 0, 0.2141], ["O", "18b", 0.0425, 0.3465, 0.2734]], "relaxed_in": "r²SCAN", "starting_structure": "a calculated one from the Materials Cloud three-dimensional crystals database, as copied in the data set Massive Atomic Diversity"}, "ground_state": {"method": "r²SCAN", "program": "dft", "energy_above_hull_meV_per_atom": 21, "magnetic_order": "none"}, "notes_on_the_results": {"notes": ["ε∞ is 4.69 and ε₀ is 21.9, and 1/ε∞ − 1/ε₀, as a mean over directions, is 0.167. The longitudinal polar modes that screen most lie between 63 and 103 meV.", "Electrons, at a point near k = (0.34, 0.31, 0.03): the conductivity mass is 3.3, and α uses ⟨√m⟩² = 3.1. Summed over the polar modes, α is 3.67, and with a mean phonon of 90 meV the length √(ħ/2mω) is 3.7 Å. The polaron is bound by 349 meV, and its mass is 9.7. With the band's anisotropy, the coupling adds to the polaron's mass, to first order, as α = 4.58 would in a round band. By direction and band, the masses run from about 1.4 to 16 or more, so one mass stands for them only roughly. So heavy a carrier, with so short a length, may really be a small polaron, which this model doesn't describe. Many carriers would lie further from the edge than the band was followed, so the conductivity mass and the polaron's mass are rough. The band is no ellipsoid, and by a rough estimate its warping could change the polaron's mass by a tenth to a fifth.", "Holes, at a point near k = (0, 0, 0.31): the conductivity mass is 2.6, and α uses ⟨√m⟩² = 2.5, over 2 bands. Summed over the polar modes, α is 3.29, and with a mean phonon of 90 meV the length √(ħ/2mω) is 4.1 Å. The polaron is bound by 311 meV, and its mass is 5.8. With the band's anisotropy, the coupling adds to the polaron's mass, to first order, as α = 3.65 would in a round band. The bands' mixing, which is left out, would make the polaron heavier. By direction and band, the masses run from about 1.4 to 8.6 or more, so one mass stands for them only roughly. So heavy a carrier, with so short a length, may really be a small polaron, which this model doesn't describe.", "Each band within 0.12 eV of an edge is calculated out to 0.4 Å⁻¹ from it, and interpolated smoothly between the calculated directions. The conductivity mass is from the carriers' mean squared speed in those bands, by Boltzmann's weights. Their kT is set to two fifths of the phonons' energy, so that a parabolic band's current would be carried at that energy.", "For the coupling and the range of masses, a band is taken as a parabola in each direction, which understates α and the polaron's mass where it flattens further out. Where it doesn't reach the phonons' energy, the parabola is fitted where it comes nearest to that, and is rough. In the coupling, a split-off band counts by its Boltzmann factor at 300 K, or is left out if it's over 0.04 eV away and flat in some direction. A polaron's mass is the conductivity mass times the factor that Feynman's whole solution gives for the ellipsoid that best fits its band.", "The remaining notes are on the crystal's structure and ground state.", "The crystal lies 21 meV per atom above another structure of this formula, a measured one (COD 9003758) in space group R-3."]}, "run_times": {"this_property": ["r²SCAN DFPT Γ-point phonons, permittivity and Born charges with their ground state (10 atoms, 108 k-points, 144-point k-mesh for the field's response in a reduced basis): 2.5 min on 16 vCPUs (Intel Xeon).", "r²SCAN single point with band energies (10 atoms, 108 k-points, bands at 393 k-points): 7 s on 16 vCPUs (AMD EPYC).", "r²SCAN single point with band energies, 5 runs (10 atoms, 108 k-points): from 5 s (bands at 1 k-point) to 10 s (bands at 70 k-points) on 4 vCPUs (Intel Xeon), summing to 40 s.", "Together these used 45 vCPU-minutes."]}}